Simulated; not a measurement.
{"formula": "SmVO3", "space_group": "Pnma", "property": "phonon spectrum", "method": {"name": "harmonic phonons by finite displacements in r²SCAN+U", "program": "Our DFT code for the forces and phonopy 4.13 for the interpolation, with our own scripts for the force constants and sums", "known_error": "In our tests of r²SCAN on magnetic insulators, mostly with a U, the highest optical frequency at Γ, without any longitudinal shift, was typically 1% from the measured one and at worst 35% (17 crystals), and the entropy, which lacks the spins' part, up to 22% too low (4)."}, "notes": ["The force constants are from frozen waves at 8 distinct wavevectors, on a superlattice that is at least 10 Å across.", "The LO–TO splitting is from Born charges and ε∞ found by perturbation theory in our DFT code with PBEsol+U, on the crystal as relaxed in PBEsol+U, with a U of 2.4 eV on V, so the longitudinal modes and the highest frequency are less sure than the rest.", "The sums over the modes are given whether or not the crystal survives to each temperature, and leave out anharmonicity, thermal expansion and the spins' part.", "The sums also lack the part of the 4f electrons that are held in the core.", "An instability between the calculated wavevectors could be missed, as could a weak one to a uniform strain.", "The Debye temperature is that of a Debye spectrum with the same mean frequency, and can lie far from the usual one, which rests on the sound waves.", "The dispersion's lines are in the reciprocal axes of the conventional cell, and run from Γ up to the wave that doubles the primitive cell. A point with * is interpolated, which is least sure for the lowest branches, and can make a real mode imaginary. At ζ = 0 the longitudinal modes have their shift for that direction.", "Wavevectors q are in the reciprocal axes of the conventional cell.", "Our tests of these vibrations against measurement had no crystal with a partly filled 4f shell in the core.", "The remaining notes are on the crystal's structure and ground state.", "Sm is calculated as trivalent, with its 4f electrons held in the core, so their moment and levels are left out. Its PAW file is pslibrary's, regenerated with an added f projector that was set by agreement with VASP.", "Sm's empty 4f level may really lie below the conduction band, and narrow the gap.", "In our tests on oxides, the gap in r²SCAN with a U missed measured ones by 0.5 eV on average, and was about as often too wide as too narrow.", "r²SCAN+U can choose the wrong magnetic order, or give one to a crystal that really has none."], "structure": {"cell": {"a": 5.644, "b": 7.635, "c": 5.398}, "sites": [["Sm", "4c", 0.0628, 0.25, 0.4809], ["V", "4a", 0, 0, 0], ["O", "4c", 0.4714, 0.25, 0.5988], ["O", "8d", 0.2077, 0.5513, 0.693]], "relaxed_in": "r²SCAN+U (U = 1 eV on V)", "starting_structure": "a calculated one from the Materials Project"}, "values": {"has_imaginary_modes": false, "highest_frequency_cm-1": 702, "optical_frequencies_at_gamma_cm-1": [87, 105, 108, 119, 131, 137, 141, 156, 161, 177, 181, 182, 197, 207, 230, 238, 250, 277, 282, 290, 299, 309, 311, 325, 325, 329, 344, 353, 354, 354, 358, 363, 372, 379, 385, 386, 398, 422, 436, 440, 450, 456, 476, 494, 501, 501, 502, 517, 518, 529, 530, 535, 542, 545, 662, 667, 702], "frequencies_at_zone_boundary_cm-1": {"q = (0, 1/2, 0)": [67, 67, 78, 78, 111, 111, 116, 116, 137, 137, 146, 146, 180, 180, 201, 201, 233, 233, 254, 254, 275, 275, 294, 294, 298, 298, 317, 317, 346, 346, 353, 353, 363, 363, 373, 373, 384, 384, 400, 400, 442, 442, 453, 453, 477, 477, 504, 504, 509, 509, 510, 510, 523, 523, 531, 531, 681, 681, 689, 689], "q = (1/2, 0, 1/2)": [73, 73, 94, 94, 107, 107, 107, 107, 122, 122, 162, 162, 183, 183, 209, 209, 234, 234, 242, 242, 259, 259, 277, 277, 286, 286, 316, 316, 324, 324, 357, 357, 361, 361, 379, 379, 398, 398, 412, 412, 420, 420, 438, 438, 496, 496, 496, 496, 507, 507, 511, 511, 540, 540, 552, 552, 644, 644, 687, 687], "q = (1/2, 1/2, 1/2)": [84, 84, 84, 84, 104, 104, 104, 104, 135, 135, 135, 135, 219, 219, 219, 219, 239, 239, 239, 239, 255, 255, 255, 255, 303, 303, 303, 303, 333, 333, 333, 333, 388, 388, 388, 388, 404, 404, 404, 404, 417, 417, 417, 417, 502, 502, 502, 502, 513, 513, 513, 513, 532, 532, 532, 532, 676, 676, 676, 676], "q = (0, 0, 1/2)": [86, 86, 88, 88, 92, 92, 124, 124, 124, 124, 145, 145, 187, 187, 227, 227, 245, 245, 246, 246, 254, 254, 274, 274, 293, 293, 313, 313, 336, 336, 347, 347, 366, 366, 379, 379, 385, 385, 408, 408, 418, 418, 450, 450, 488, 488, 491, 491, 511, 511, 523, 523, 535, 535, 545, 545, 655, 655, 694, 694], "q = (1/2, 0, 0)": [87, 87, 91, 91, 110, 110, 122, 122, 127, 127, 130, 130, 183, 183, 231, 231, 234, 234, 252, 252, 268, 268, 275, 275, 304, 304, 306, 306, 324, 324, 345, 345, 370, 370, 373, 373, 383, 383, 413, 413, 420, 420, 438, 438, 493, 493, 498, 498, 513, 513, 523, 523, 534, 534, 538, 538, 675, 675, 693, 693], "q = (1/2, 1/2, 0)": [89, 89, 89, 89, 104, 104, 104, 104, 134, 134, 134, 134, 223, 223, 223, 223, 243, 243, 243, 243, 273, 273, 273, 273, 292, 292, 292, 292, 343, 343, 343, 343, 365, 365, 365, 365, 403, 403, 403, 403, 425, 425, 425, 425, 504, 504, 504, 504, 514, 514, 514, 514, 524, 524, 524, 524, 693, 693, 693, 693], "q = (0, 1/2, 1/2)": [90, 90, 99, 99, 103, 103, 108, 108, 119, 119, 133, 133, 217, 217, 228, 228, 246, 246, 256, 256, 266, 266, 269, 269, 294, 294, 296, 296, 335, 335, 354, 354, 361, 361, 367, 367, 399, 399, 408, 408, 431, 431, 431, 431, 484, 484, 499, 499, 513, 513, 517, 517, 520, 520, 550, 550, 681, 681, 687, 687]}, "dispersion_cm-1": {"(ζ, 0, 0)": {"ζ = 0": [0, 0, 0, 87, 105, 108, 119, 131, 137, 141, 156, 161, 177, 181, 182, 197, 229, 230, 238, 250, 281, 282, 290, 307, 309, 311, 325, 325, 329, 344, 354, 354, 358, 358, 363, 379, 385, 386, 398, 422, 427, 436, 440, 456, 476, 476, 494, 501, 501, 501, 517, 529, 530, 534, 535, 542, 662, 667, 676, 702], "ζ = 1/4*": [49, 56, 81, 92, 106, 110, 119, 129, 129, 137, 137, 147, 176, 192, 199, 218, 222, 224, 248, 251, 271, 279, 290, 296, 303, 303, 320, 322, 323, 344, 347, 350, 361, 362, 366, 377, 380, 390, 395, 420, 426, 429, 441, 447, 483, 485, 489, 500, 508, 515, 517, 530, 531, 532, 534, 541, 668, 676, 677, 701], "ζ = 1/2": [87, 87, 91, 91, 110, 110, 122, 122, 127, 127, 130, 130, 183, 183, 231, 231, 234, 234, 252, 252, 268, 268, 275, 275, 304, 304, 306, 306, 324, 324, 345, 345, 370, 370, 373, 373, 383, 383, 413, 413, 420, 420, 438, 438, 493, 493, 498, 498, 513, 513, 523, 523, 534, 534, 538, 538, 675, 675, 693, 693]}, "(0, ζ, 0)": {"ζ = 0": [0, 0, 0, 87, 105, 108, 119, 131, 137, 141, 156, 161, 181, 182, 196, 205, 207, 230, 238, 250, 277, 282, 290, 299, 309, 311, 325, 329, 344, 347, 353, 354, 354, 363, 364, 372, 379, 385, 398, 422, 436, 440, 451, 456, 472, 476, 494, 501, 501, 502, 517, 518, 529, 530, 535, 545, 662, 667, 670, 702], "ζ = 1/4*": [35, 43, 71, 86, 101, 105, 117, 127, 135, 139, 151, 155, 180, 182, 197, 205, 214, 239, 250, 251, 269, 272, 291, 296, 306, 313, 315, 331, 344, 346, 349, 354, 360, 364, 365, 375, 386, 387, 388, 414, 439, 445, 448, 455, 473, 484, 492, 500, 504, 505, 514, 517, 526, 530, 531, 538, 671, 675, 675, 700], "ζ = 1/2": [67, 67, 78, 78, 111, 111, 116, 116, 137, 137, 146, 146, 180, 180, 201, 201, 233, 233, 254, 254, 275, 275, 294, 294, 298, 298, 317, 317, 346, 346, 353, 353, 363, 363, 373, 373, 384, 384, 400, 400, 442, 442, 453, 453, 477, 477, 504, 504, 509, 509, 510, 510, 523, 523, 531, 531, 681, 681, 689, 689]}, "(0, 0, ζ)": {"ζ = 0": [0, 0, 0, 87, 105, 108, 119, 132, 137, 141, 156, 161, 177, 182, 197, 207, 217, 230, 238, 250, 277, 282, 290, 299, 309, 311, 325, 325, 332, 353, 354, 354, 358, 359, 363, 372, 379, 385, 386, 402, 436, 440, 451, 456, 473, 494, 498, 501, 501, 501, 517, 518, 529, 530, 542, 545, 642, 662, 667, 702], "ζ = 1/4*": [49, 51, 90, 91, 94, 106, 120, 127, 131, 133, 138, 156, 178, 199, 213, 214, 218, 224, 236, 249, 266, 285, 288, 292, 292, 300, 310, 330, 341, 346, 347, 348, 366, 368, 370, 373, 383, 384, 390, 398, 433, 433, 450, 451, 473, 491, 494, 505, 505, 508, 516, 524, 531, 537, 539, 545, 647, 660, 677, 701], "ζ = 1/2": [86, 86, 88, 88, 92, 92, 124, 124, 124, 124, 145, 145, 187, 187, 227, 227, 245, 245, 246, 246, 254, 254, 274, 274, 293, 293, 313, 313, 336, 336, 347, 347, 366, 366, 379, 379, 385, 385, 408, 408, 418, 418, 450, 450, 488, 488, 491, 491, 511, 511, 523, 523, 535, 535, 545, 545, 655, 655, 694, 694]}}, "density_of_states": {"bin_width_cm-1": 40, "percent_of_modes": [0, 2, 10, 7, 2, 8, 8, 8, 8, 9, 8, 2, 12, 8, 0, 0, 3, 4]}, "mean_frequency_cm-1": 341, "mean_frequency_by_element_cm-1": {"Sm": 134, "V": 310, "O": 420}, "debye_temperature_of_the_mean_frequency_K": 654, "widest_gap_cm-1": 90, "branch_groups": [{"branches": 12, "range_cm-1": [0, 162], "kinetic_energy_percent": {"Sm": 86}}, {"branches": 32, "range_cm-1": [176, 457], "kinetic_energy_percent": {"O": 63, "V": 32}}, {"branches": 12, "range_cm-1": [469, 552], "kinetic_energy_percent": {"O": 92}}, {"branches": 4, "range_cm-1": [642, 702], "kinetic_energy_percent": {"O": 94}}], "zero_point_energy_meV_per_atom": 63.4, "vibrational_free_energy_meV_per_atom": {"50 K": 63, "100 K": 62, "200 K": 53, "298 K": 37, "600 K": -50, "1000 K": -221}, "vibrational_entropy_J_per_K_mol_atoms": {"50 K": 1.2, "100 K": 4.5, "200 K": 12.4, "298 K": 19.4, "600 K": 34.6, "1000 K": 46.9}, "isochoric_heat_capacity_J_per_K_mol_atoms": {"50 K": 2.7, "100 K": 7.5, "200 K": 15.5, "298 K": 19.5, "600 K": 23.3, "1000 K": 24.3}, "isochoric_specific_heat_at_298_K_J_per_g_K": 0.392, "mean_on_site_force_constant_N_per_m": {"Sm": 207, "V": 326, "O": 185}, "rms_displacement_along_one_axis_at_298_K_Å": {"Sm": 0.066, "V": 0.056, "O": 0.074}, "rms_displacement_along_one_axis_at_0_K_Å": {"Sm": 0.032, "V": 0.036, "O": 0.054}, "rms_displacement_by_axis_at_298_K_Å": {"Sm": {"a": 0.064, "b": 0.066, "c": 0.069}, "V": {"a": 0.056, "b": 0.056, "c": 0.057}, "O": {"a": 0.073, "b": 0.074, "c": 0.075}}}, "ground_state": {"method": "r²SCAN+U", "program": "our DFT code", "energy_above_hull_meV_per_atom": 0, "magnetic_order_without_4f_moments": "antiferromagnetic"}, "notes_on_the_results": {"notes": ["The optical frequencies at Γ are without the shift of the longitudinal modes, which takes none above the highest.", "The zone's boundary is listed only where a wave doubles the cell. The softest mode there has 71% of its kinetic energy on Sm, 15% on O and 15% on V, and moves the atoms mostly along c. Sm moves furthest.", "The forces are those of its calculated antiferromagnetic order at 0 K."]}, "run_times": {"this_property": ["Our DFT code, r²SCAN+U single point, 81 runs (spin-polarised): from 21 s (20 atoms, 128 k-points) to 3.0 min (40 atoms, 64 k-points) on 16 vCPUs (AMD EPYC), summing to 2.4 h.", "Our DFT code, PBEsol+U single point, 5 runs (20 atoms, spin-polarised): from 12 s (24 k-points, light settings) to 56 s (180 k-points) on 4 vCPUs, summing to 2.1 min.", "Our DFT code, PBEsol+U search for the lowest filling of the orbitals, 2 runs (20 atoms, 18 k-points, spin-polarised, light settings): 34 s to 2.8 min each on 4 vCPUs.", "Our DFT code, PBEsol+U relaxation (20 atoms, 36 k-points, spin-polarised, 7 steps): 89 s on 4 vCPUs (AMD EPYC 9R45).", "Our DFT code, PBEsol+U single point with band energies, 2 runs (20 atoms, 180 k-points, spin-polarised): 26 s (bands at 30 k-points) and 43 s (bands at 101 k-points) on 16 vCPUs.", "Our DFT code, PBEsol+U single point with band energies (20 atoms, 180 k-points, bands at 61 k-points, spin-polarised): 9 s on one H100 GPU.", "Our DFT code, PBEsol+U DFPT permittivity and Born charges with their ground state (20 atoms, 96 k-points, 384-point k-mesh for the field's response in a reduced basis, spin-polarised): 6.1 min on 16 vCPUs (AMD EPYC).", "phonopy, phonon spectrum and thermal properties from given force constants (20 atoms): 4 s on 4 vCPUs (AMD EPYC).", "phonopy, phonon density of states from given force constants (20 atoms): 2 s on 4 vCPUs (AMD EPYC).", "phonopy, phonon dispersion from given force constants (20 atoms): 2 s on 4 vCPUs (AMD EPYC).", "Together these used 42 vCPU-hours and 9 s of an H100."]}}